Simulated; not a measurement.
{"film": "amorphous InGaZnO₄", "defect": "one H in an oxygen vacancy", "method": "Plane-wave PAW DFT in VASP 6.6.1, with the potentials In_d, Ga_d_GW, Zn, O and H, at 450 eV, in a periodic amorphous cell of about 72 metal atoms, made self-consistent at the one k-point (¼, ¼, ¼). Each run begins with a rough one in PBEsol, which in a charged cell gives a BRMIX warning, as it starts from neutral atoms. Every run is a single point at a structure that r²SCAN relaxed in our DFT code, in a cell that a learned potential had quenched. A defect's structure is a minimum from a search about one site. It needn't be the lowest there, nor its charge the stable one. The cell has one defect for about 100 O, and a uniform background cancels any charge. Its O are matched to the perfect film's by the least movement, which also names any vacant site, and a distance from the defect is from the nearest of that site and its H. r²SCAN and LAK are meta-GGAs, and HSE06 is a screened hybrid. A quadrupole coupling, as NMR sees it, is C_Q = eQV_zz/h, where V_zz is the largest principal value in size of the electric field gradient at the nucleus, with the atoms at rest and no spin. η is that tensor's asymmetry, from 0 to 1, and near 1 the sign of C_Q means little. Q is 2.85783 for ²H, −25.58 for ¹⁷O, 772 for ¹¹⁵In, 107 for ⁷¹Ga and 122 for ⁶⁷Zn, in mb (Pyykkö, Mol. Phys. 116, 1328, 2018), the last good to 8%. The cores are frozen, so their polarisation is left out. The atoms described are any H, any hydroxyl's O, the nearest metal to any H on metal and, where electrons are trapped, the nearby metal or pair of metals whose spheres gain most s electrons in r²SCAN. Beside an H, those must also match the metals that hold the electrons in our DFT code. If that leaves no O or no metal, the most changed one is added, which is that within 4 Å whose 1s level the defect moves most, up or down. In, Ga and Zn count as bonded to O within 2.65, 2.35 and 2.5 Å, and to H within 2.45, 2.2 and 2.25, and H to O within 1.3.", "film's_making": "The film is modelled by 8 cubic, periodic and stoichiometric cells of 168 atoms, with no surface and no hydrogen of their own. A learned potential cooled each from a melt, at 10 K/ps from 1,900 to 700 K, at no pressure. r²SCAN relaxed the cells to zero pressure, though a cube keeps a shear stress of about 1 GPa, and aged them: it put a vacancy (neutral, and +2) or a proton at each O, or a hydride beside each metal atom, relaxed, undid that and relaxed again, and kept any form that was over 0.04 eV lower with no O–O or metal–metal bond. A wider search can still find lower ones. A sputtered or ALD film isn't made so, and its structure may differ.", "known_errors": "Against PySCF's r²SCAN with all electrons in 11 small molecules, the gradients at In, Ga and Zn were on average 10 to 12% too small with the usual potentials, and 2 to 4% with semicore ones, which free the next s and p shells. With either they were about 4% too small at O, and 3% too large at H. In four cells of amorphous InGaZnO₄, semicore potentials raised In's by 10%, Ga's by 9% and Zn's by 4%. No value here is corrected for that. In five defects' cells with the usual potentials, a cutoff of 600 eV or four k-points moved an element's in r²SCAN by under 1% on average. No larger cell was tried, and no second code has repeated a film.", "lab_check": "Against seven measured couplings of Zn, Ga and O in crystalline oxides and hydroxides, r²SCAN's median miss was 20%, which misses our bar of 15%, LAK's 20% and HSE06's 18%. r²SCAN's were 20 to 26% too small at three Ga, 43% at the one Zn, and up to 17% too large at three O. With semicore potentials, which we tried afterwards, its median miss was 18%. We found none at In or H, or in a film.", "series": "Quadrupole couplings: single H atoms in oxygen vacancies in amorphous InGaZnO₄", "cell": {"name": "cell 8, site 126", "atoms_with_no_defect": "In24 Ga24 Zn24 O96", "side_Å": 12.92, "film's_density_g/cm³": 5.84}, "charge": "+1", "hydrogen_is": "H on metal", "metals_about_the_vacant_site_in_the_perfect_film": "Ga2Zn", "atoms_within_4_Å_of_the_defect_or_described_below,_by_their_numbers_in_this_cell,_xyz_in_Å": "the vacant site: 0.31 0.12 0.20; H 167: 0.00 0.00 0.00; Ga 43: 0.35 -1.21 -1.00; Zn 61: -1.41 1.05 -0.19; O 165: -0.37 2.59 -0.16; O 87: 2.00 -1.87 -0.46; O 136: -2.46 0.06 1.25; O 127: -0.99 -2.49 -0.83; Ga 37: 1.50 2.64 -0.28; O 88: 0.59 -0.70 -2.70; In 13: 1.67 -0.92 2.49; O 99: -0.08 0.29 3.03; O 97: 0.18 -2.20 1.92; O 144: 2.46 1.48 -1.35; O 128: 3.07 0.22 1.45; O 113: -2.68 0.22 -1.45; In 3: -2.82 -1.56 -0.40; O 100: 1.82 2.76 1.53; In 18: 3.56 -0.52 -0.51; In 1: -1.55 -1.24 2.85; Ga 26: -0.74 -3.50 1.01; Zn 56: 2.05 0.51 -3.10; O 156: -2.46 -2.72 1.37", "about_this_form": ["A wider search in r²SCAN has since found a lower form at this site and charge.", "The film doesn't go back once this defect is undone, so its changes include a lasting rearrangement."], "nuclei": [{"nucleus": "²H of atom 167", "is": "an H on metal", "neighbours_(and_how_many_O_each_metal_has)": "Ga at 1.61 Å (3 O), Zn at 1.77 Å (3 O); nearest O at 2.62 and 2.76 Å", "C_Q_MHz": {"r²SCAN": 0.073, "LAK": 0.075, "HSE06": 0.074}, "η": {"r²SCAN": 0.34, "LAK": 0.33, "HSE06": 0.35}}, {"nucleus": "¹⁷O of atom 87", "is": "the most changed O within 4 Å", "neighbours_(and_how_many_O_each_metal_has)": "Ga at 1.85 Å (3 O), In at 2.07 Å (6 O), In at 2.08 Å (5 O)", "from_the_defect_Å": 2.69, "in_the_perfect_film": "Ga at 1.85 Å (4 O), In at 2.07 Å (5 O), In at 2.08 Å (6 O)", "moved_from_there_Å": 0.14, "in_the_perfect_film_in_r²SCAN": {"C_Q_MHz": 4.55, "η": 0.38}, "C_Q_MHz": {"r²SCAN": 5.01, "LAK": 4.64, "HSE06": 5.25}, "η": {"r²SCAN": 0.21, "LAK": 0.2, "HSE06": 0.21}}, {"nucleus": "⁷¹Ga of atom 43", "is": "the nearest metal to an H on metal", "neighbours": "O at 1.79, 1.85 and 1.86 Å; H at 1.61 Å; nearest metal Zn at 2.97 Å", "from_the_defect_Å": 1.61, "in_the_perfect_film": "O at 1.79, 1.84, 1.85 and 1.86 Å; nearest metal Zn at 3.14 Å", "moved_from_there_Å": 0.13, "in_the_perfect_film_in_r²SCAN": {"C_Q_MHz": -12.1, "η": 0.38}, "C_Q_MHz": {"r²SCAN": -13.2, "LAK": -13.1, "HSE06": -13.7}, "η": {"r²SCAN": 0.07, "LAK": 0.06, "HSE06": 0.08}}], "other_atoms_within_4_Å": {"columns": "the atom (and its neighbours), its distance from the defect in Å, C_Q in MHz in the perfect film in r²SCAN, the same here in r²SCAN, LAK and HSE06, and η here in r²SCAN", "rows": ["Zn 61 (3 O and 1 H, was 4 O) 1.77 -23.1 -29.5 -29.6 -30.9 0.59", "O 165 (InGaZn) 2.59 3.99 5.15 4.76 5.37 0.40", "O 136 (In2GaZn) 2.76 -3.13 -3.04 -2.88 -3.17 0.95", "O 127 (InGa2Zn) 2.80 2.71 2.69 2.52 2.82 0.67", "Ga 37 (4 O) 2.83 20.4 17.9 18.1 18.7 0.94", "O 88 (GaZn2) 2.85 -3.00 3.16 2.90 -3.27 0.96", "In 13 (5 O) 2.85 -294 -231 -229 -245 0.33", "O 99 (In2Ga) 2.86 5.67 5.21 4.85 5.46 0.34", "O 97 (In2Ga) 2.89 -5.01 -5.21 -4.90 -5.42 0.73", "O 144 (InGaZn2) 2.98 -3.32 -3.43 -3.25 -3.57 0.34", "O 128 (In3) 3.03 5.08 6.01 5.59 6.30 0.20", "O 113 (InGaZn) 3.05 5.36 5.20 4.87 5.37 0.23", "In 3 (5 O) 3.24 -223 228 224 243 0.96", "O 100 (In2Ga) 3.31 5.41 6.09 5.67 6.34 0.16", "In 18 (6 O) 3.39 -291 -331 -329 -348 0.79", "In 1 (6 O) 3.47 -148 -142 -140 -150 0.91", "Ga 26 (5 O) 3.72 -11.5 -13.1 -13.2 -13.7 0.41", "Zn 56 (4 O) 3.75 18.6 17.4 17.6 17.9 0.86", "O 156 (In3Ga) 3.92 -2.11 -2.37 -2.33 -2.40 0.69"]}, "run_times": ["r²SCAN ground state, with core levels and field gradients, in VASP, 2 runs (168 atoms): 492 to 774 s each on 16 vCPUs (AMD EPYC).", "LAK ground state, with core levels and field gradients, in VASP (168 atoms): 581 s on 16 vCPUs (AMD EPYC).", "HSE06 ground state, with core levels and field gradients, in VASP (168 atoms): 2,970 s on 16 vCPUs (Intel Xeon)."]}